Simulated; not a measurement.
{"formula": "KTb2CuS4", "space_group": "Cmcm", "property": "elastic stiffness", "method": {"name": "r²SCAN, from the stresses under strains of about 1% with the atoms relaxed, at 0 K", "program": "our DFT code", "known_error": "In our tests of r²SCAN on semiconductors and insulators without moments, the bulk modulus was typically 6% from the measured one (167 crystals), and the shear modulus 4%, mostly too high (57)."}, "notes": ["The constants are the independent ones, in Voigt's notation, with x along a and y in the plane of a and b.", "The first three moduli are a polycrystal's, as Hill's means of Reuss's and Voigt's bounds, and they give the sound speeds and the Debye temperature. The hydrostatic bulk modulus is a single crystal's, in the limit of zero pressure. The minimum conductivity is Cahill's estimate of what vibrations alone would carry in the same solid fully disordered, at high temperature, and isn't the crystal's.", "An elastically stable crystal can still have unstable vibrations.", "With 4f held in the core, any softening from those electrons' order or their response to a strain is left out. In our tests on 19 such crystals of trivalent lanthanides, eight of them elements, the bulk modulus was typically 4% from the measured one.", "The remaining notes are on the crystal's structure and ground state.", "Tb is calculated as trivalent, with its 4f electrons held in the core, so their moment and levels are left out. Its PAW file is pslibrary's, regenerated with an added f projector that was set by agreement with VASP.", "r²SCAN puts Cu's and Ag's filled d levels too high, so such a compound's gap is typically 0.6 to 1.1 eV too narrow, and can close."], "values": {"bulk_modulus_GPa": 57.9, "shear_modulus_GPa": 34.5, "young_modulus_GPa": 86.4, "poisson_ratio": 0.25, "elastically_stable": true, "elastic_constants_GPa": {"C11": 126, "C12": 34.6, "C13": 26.2, "C22": 86.3, "C23": 40.5, "C33": 109, "C44": 26.9, "C55": 32.6, "C66": 44.9}, "density_g_per_cm3": 4.97, "hydrostatic_bulk_modulus_GPa": 57.6, "bulk_modulus_bounds_GPa": [57.6, 58.2], "shear_modulus_bounds_GPa": [33.5, 35.5], "universal_anisotropy_index": 0.31, "bulk_over_shear_modulus": 1.68, "young_moduli_along_x_y_z_GPa": [111, 66.1, 89.4], "linear_compressibilities_along_x_y_z_per_TPa": [4.88, 7.12, 5.34], "longitudinal_sound_speed_km_per_s": 4.57, "transverse_sound_speed_km_per_s": 2.64, "mean_sound_speed_km_per_s": 2.93, "debye_temperature_K": 307, "minimum_lattice_thermal_conductivity_W_per_m_K": 0.68}, "structure": {"cell": {"a": 3.96, "b": 13.501, "c": 13.713}, "sites": [["K", "4c", 0, 0.1085, 0.25], ["Tb", "8f", 0, 0.3655, 0.0628], ["Cu", "4c", 0, 0.8369, 0.25], ["S", "4a", 0, 0, 0], ["S", "4c", 0, 0.4303, 0.25], ["S", "8f", 0, 0.2632, 0.6121]], "relaxed_in": "r²SCAN", "starting_structure": "a measured one from the Crystallography Open Database"}, "ground_state": {"method": "r²SCAN", "program": "our DFT code", "energy_above_hull_meV_per_atom": 0, "magnetic_order_without_4f_moments": "none"}, "run_times": {"this_property": ["Our DFT code, r²SCAN relaxation in a fixed cell for the elastic constants, 7 runs (16 atoms, 80 k-points): from 15 s (2 steps) to 34 s (5 steps) on 16 vCPUs (AMD EPYC), summing to 2.8 min."]}}